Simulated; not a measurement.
{"film": "amorphous In–Ga–Zn oxide (In:Ga:Zn = 5:1:3)", "defect": "one added H", "method": "Plane-wave PAW DFT in VASP 6.6.1, with the potentials In_d, Ga_d_GW, Zn, O and H, at 450 eV, in a periodic amorphous cell of about 72 metal atoms, made self-consistent at the one k-point (¼, ¼, ¼). Each run begins with a rough one in PBEsol, which in a charged cell gives a BRMIX warning, as it starts from neutral atoms. Every run is a single point at a structure that r²SCAN relaxed in our DFT code, in a cell that a learned potential had quenched. A defect's structure is a minimum from a search about one site. It needn't be the lowest there, nor its charge the stable one. The cell has one defect for about 100 O, and a uniform background cancels any charge. Its O are matched to the perfect film's by the least movement, which also names any vacant site, and a distance from the defect is from the nearest of that site and its H. r²SCAN and LAK are meta-GGAs, and HSE06 is a screened hybrid. A shift is a core electron's binding energy, as XPS sees it, less its element's mean in the perfect cell. An initial-state shift has no hole, and is that of the depth of r²SCAN's 1s level, for the metals too. A shift with the hole comes from the cost in total energy of taking an electron from one atom's O 1s, In 3d, Ga 2p or Zn 2p shell and out of the cell, while the valence electrons relax, without spin, and the atoms and the other core electrons are held. That cost less the 1s level's depth is set against its mean over eight O, or two atoms of that metal, drawn at random from the perfect cell, and the difference is added to the initial-state shift. A defect's cell is aligned with the perfect one on the levels of the half of the atoms that lie furthest from the defect. The atoms described are any hydroxyl's O, the nearest metal to any H on metal and, where electrons are trapped, the nearby metal or pair of metals whose spheres gain most s electrons in r²SCAN. Beside an H, those must also match the metals that hold the electrons in our DFT code. If that leaves no O or no metal, the most changed one is added, which is that within 4 Å whose 1s level the defect moves most, up or down. In, Ga and Zn count as bonded to O within 2.65, 2.35 and 2.5 Å, and to H within 2.45, 2.2 and 2.25, and H to O within 1.3.", "film's_making": "The film is modelled by 6 cubic, periodic and stoichiometric cells of 168 atoms, with no surface and no hydrogen of their own. A learned potential cooled each from a melt, at 10 K/ps from 1,900 to 700 K, at no pressure. 2 more of this film's cells were dropped for beginning to crystallise. r²SCAN relaxed the cells to zero pressure, though a cube keeps a shear stress of about 1 GPa, and aged them: it put a vacancy (neutral, and +2) or a proton at each O, or a hydride beside each metal atom, relaxed, undid that and relaxed again, and kept any form that was over 0.04 eV lower with no O–O or metal–metal bond. A wider search can still find lower ones. A sputtered or ALD film isn't made so, and its structure may differ.", "known_errors": "An initial-state shift can have the wrong sign beside a defect: in our first 450 or so defects, r²SCAN's hole added 0.4 to 1.0 eV at a hydroxyl, and took 0.3 to 1.0 eV from a metal with trapped electrons, 0.2 ± 0.1 from a hydride's metal and 0.1 ± 0.2 from an O beside a vacancy. Beside a charged defect that was alone, with no free carriers, the shifts would be roughly 0.2 eV higher for each positive charge and lower for each negative one, which can be 100% of them, and that isn't added. The few drawn atoms leave the zero of the shifts with a hole unsure by about 0.04 eV, or 8% of a shift of 0.5 eV. In five defects' cells, a cutoff of 600 eV or four k-points moved r²SCAN's shifts by at most 0.01 eV, or 2% of their mean size. Between gases, such shifts were within about 5% of those of PySCF with all electrons, though each metal had only two or three gases. No larger cell was tried, and no second code has repeated a film.", "lab_check": "Against hydroxyls' measured O 1s shifts in eight crystalline hydroxides and oxyhydroxides, r²SCAN's were 14% (0.16 eV) off on average, mostly too small, which passes our bar of 25%. LAK's and HSE06's were 12% off. In amorphous InGaZnO₄, ZnGa₂O₄ and ZnAl₂O₄, seven separations of O 1s from a metal's line, less the same in that metal's own oxide, were 92% (0.23 eV) off in r²SCAN, which misses that bar, though the sources themselves scatter by 0.1 to 0.3 eV. The shifts of metal–metal bonds in GaSe and InSe had the right sign and were 33% too small, but are too few for a test. No shift at a vacancy or a hydride was checked.", "series": "XPS shifts: added H atoms in amorphous In–Ga–Zn oxide (In:Ga:Zn = 5:1:3)", "cell": {"name": "cell 4, site 84", "atoms_with_no_defect": "In40 Ga8 Zn24 O96", "side_Å": 13.02, "film's_density_g/cm³": 6.31}, "charge": "+1", "hydrogen_is": "a hydroxyl", "atoms_within_4_Å_of_the_defect_or_described_below,_by_their_numbers_in_this_cell,_xyz_in_Å": "H 168: 0.00 0.00 0.00; O 133: 0.21 0.53 0.80; O 124: 1.18 -0.64 -1.35; O 149: -0.41 -2.19 0.44; In 13: 2.13 0.86 -0.36; In 1: 0.54 -1.16 2.16; In 4: -1.73 1.25 1.48; Ga 43: -2.02 -1.63 -0.32; O 78: -2.74 0.09 0.03; In 2: 1.73 -2.59 -0.66; O 75: -1.70 -1.56 -2.21; O 132: 2.42 -1.84 1.23; O 84: -1.81 -0.61 2.72; In 32: 0.28 -1.39 -3.06; O 101: 1.66 2.75 -1.03; O 137: -1.43 2.13 -2.31; O 95: -1.27 3.19 0.50; Zn 63: -3.03 1.26 -1.63; O 146: 2.93 1.79 1.39; O 128: 1.48 0.19 3.55; In 29: -0.30 3.67 -1.30", "atoms": [{"line": "O 1s of atom 133", "is": "a hydroxyl's O", "neighbours_(and_how_many_O_each_metal_has)": "In at 2.18 Å (6 O), In at 2.19 Å (6 O), In at 2.27 Å (5 O); H at 0.984 Å", "from_the_defect_Å": 0.98, "in_the_perfect_film": "In at 2.06 Å (6 O), In at 2.07 Å (6 O), In at 2.10 Å (5 O)", "moved_from_there_Å": 0.36, "initial-state_shift_in_r²SCAN_eV": 1.37, "of_which_the_change_from_the_perfect_film_eV": 1.79, "shift_with_the_hole_eV": {"r²SCAN": 2.03, "LAK": 2.19, "HSE06": 2.08}}, {"line": "In 3d of atom 13", "is": "the most changed metal within 4 Å", "neighbours": "O at 2.04, 2.06, 2.13, 2.15 and 2.27 Å; nearest metal In at 3.17 Å", "from_the_defect_Å": 2.32, "in_the_perfect_film": "O at 2.03, 2.09, 2.10, 2.16 and 2.27 Å; nearest metal Zn at 3.21 Å", "moved_from_there_Å": 0.26, "initial-state_shift_in_r²SCAN_eV": 0.29, "of_which_the_change_from_the_perfect_film_eV": 0.43, "shift_with_the_hole_eV": {"r²SCAN": 0.35, "LAK": 0.35, "HSE06": 0.36}}], "other_atoms_within_4_Å": {"columns": "the atom (and its neighbours), its distance from the defect in Å, its initial-state shift in r²SCAN, and the change in that from the perfect film, in eV", "rows": ["O 124 (In3) 1.91 -0.21 0.40", "O 149 (In2GaZn) 2.27 0.15 0.13", "In 1 (6 O) 2.51 0.48 0.43", "In 4 (6 O) 2.60 0.14 0.35", "Ga 43 (4 O) 2.61 -0.07 0.08", "O 78 (InGaZn2) 2.75 0.32 0.06", "In 2 (6 O) 3.19 -0.31 0.15", "O 75 (InGa2) 3.19 0.41 0.04", "O 132 (In3Zn) 3.28 0.21 0.12", "O 84 (In2Zn2) 3.33 0.28 0.21", "In 32 (6 O) 3.37 0.07 0.09", "O 101 (In2GaZn) 3.37 0.24 0.06", "O 137 (In2Zn2) 3.45 -0.17 0.01", "O 95 (In3Zn) 3.47 0.17 0.08", "Zn 63 (4 O) 3.66 -0.03 0.00", "O 146 (In3Zn) 3.70 0.21 0.23", "O 128 (In3Zn) 3.85 0.74 0.32", "In 29 (6 O) 3.91 0.43 0.04"]}, "initial-state_shifts_in_r²SCAN_of_the_cell's_95_O_other_than_a_hydroxyl's": {"mean_change_from_the_perfect_film_of_the_11_within_4_Å_eV": 0.15, "greatest_eV": {"here": 0.96, "at_the_same_sites_in_the_perfect_film": 0.92}, "number_over_+0.8_eV": {"here": 1, "at_the_same_sites_in_the_perfect_film": 1}}, "rough_addition_to_the_shifts_beside_the_defect_if_it_were_alone,_with_no_background_or_free_carriers,_as_a_point_charge_in_the_film's_calculated_static_permittivity_eV": 0.18, "mean_seconds_for_one_hole_on_16_vCPUs,_with_the_last_two_starting_from_r²SCAN's_orbitals": {"the start in PBEsol": 222, "r²SCAN": 356, "LAK": 432, "HSE06": 2448}, "run_times": ["r²SCAN ground state, with core levels and field gradients, in VASP, 2 runs (168 to 169 atoms): 515 to 646 s each on 16 vCPUs (AMD EPYC).", "single points with a core hole in r²SCAN, then LAK, then HSE06, in VASP, 2 runs (169 atoms): 3,219 to 3,698 s each on 16 vCPUs (Intel Xeon).", "LAK ground state, with core levels and field gradients, in VASP (169 atoms): 1,014 s on 16 vCPUs (AMD EPYC).", "HSE06 ground state, with core levels and field gradients, in VASP (169 atoms): 3,212 s on 16 vCPUs (AMD EPYC)."]}